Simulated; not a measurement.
{"reaction": "[Sn(C₂H₉N₂)(OH)(H₂O)₂]²⁺ + C₂H₈N₂ ⇌ [Sn(C₂H₈N₂)(C₂H₉N₂)(OH)]²⁺ + 2 H₂O", "what": "Binding of C₂H₈N₂, to give Sn(II) with 2 × ethylenediamine, at a net charge of +2", "ligand": {"name": "ethylenediamine", "as_a_neutral_molecule": "C₂H₈N₂", "SMILES_without_its_movable_protons,_and_with_its_donors_numbered": "[NH2:1]CC[NH2:2]"}, "about": "An equilibrium in water at 25 °C and infinite dilution, of the sort that decides what wet etches, cleans and polishes dissolve and keep in solution. A complex here has one central atom, and is given in its lowest form found, with whatever number of bound waters that has. Ions and ligands are crossed to fill series, so many of these species would really precipitate, polymerise or react further, or form too slowly to be seen, and none of that is considered.", "series": ["Binding of C₂H₈N₂, to give M(II) with 2 × ethylenediamine, at a net charge of +2", "Binding of L, with a charge of 0, to give Sn(II) with 2 × L, at a net charge of +2", "Binding of C₂H₈N₂, to give Sn(II) with n × ethylenediamine, at a net charge of +2"], "method": {"solvent": "There are two models of the water, both inside a continuum. The fuller one gives each solute 12 explicit outer waters, beyond any that are bound to its centre. The other has no outer waters. The continuum has no hydrogen bonds, and hydrates small or highly charged ions too weakly, so without outer waters a reaction that neutralises charge is often too favourable by many powers of ten.", "structures": "The learned potential OrbMol-v2, with a cheap continuum and corrections from DFT, searched the number of bound waters, the donors, the protons' places, the shape and the conformation. The lowest forms were then relaxed in B3LYP-D4 by PySCF, in C-PCM water with SMD's radii, with def2-SVP on H to F, def2-TZVP on heavier atoms (less the main groups' f functions), and diffuse functions on N, chalcogens and halogens. They were ranked by their free energy in ωB97M-V, the main method, less 8 kJ/mol for each bound water, which is our estimate of its gain from outer waters. The lowest was given outer waters, as were any close second and any likely form with one or two more bound waters, which may last only among outer ones. The lowest of those was then taken, by that method and the potential's vibrations, or by DFT's own where those were in doubt. It's used in every method. The model with no outer waters uses the form from which that cluster was begun, which needn't be its own lowest. Except under its clusters, a species is described below as it is with no outer waters.", "outer_waters": "The learned potential searched about 250 arrangements of the outer waters on that form, and B3LYP-D4 relaxed the whole of the likeliest cluster in which the solute keeps its protons and ligands. Its vibrations are from one-sided differences of DFT's forces, less the potential's estimate of their anharmonic error. A solute X has the chemical potential of X(H₂O)₁₂, less that of (H₂O)₁₂ at a twelfth of the liquid's concentration. One minimum so stands for the liquid's many arrangements. Bound waters may come off as it relaxes, which leaves more than 12 outer ones, and those further ones are subtracted at water's own chemical potential. The solute's conformation isn't searched again among the waters, so it may keep an inner hydrogen bond that they would really open. A free ligand, or an ion with only water's ligands, usually has the mean of two or three independent searches. Any CCSD(T) value with outer waters is ωB97M-V's, plus what CCSD(T) changes in the reaction without them, in which each proton is for this counted as H₃O⁺ less H₂O. There is none if a species has another form among the waters.", "free_energies": "All methods share the terms for nuclear motion: a rigid rotor with B3LYP-D4's unscaled harmonic vibrations, from differences of its forces, with Grimme's free-rotor entropy for modes under about 100 cm⁻¹. Small imaginary wavenumbers, which waters' nearly free turns often give, count as real. The terms include the spin's multiplicity and the symmetry number, which for a complex and its clusters is that of its donors on the nearest ideal polyhedron, halved if it's chiral and its ligand isn't. A linear complex has the whole molecule's, if that is larger. Other forms, conformers and orbital degeneracy aren't counted. Solutes are at 1 mol/L, and water is the pure liquid.", "energies": "Final energies are single points by PySCF, in the def2-TZVPD basis with density fitting, in SMD's continuum of water at 25 °C, with SMD18's radii for Br and I and at least 2 Å for each metal. Elements past Kr have def2's scalar-relativistic core potentials, and there is no other relativity, no spin–orbit coupling and no counterpoise correction. The second continuum is C-PCM, with 1.2 times the van der Waals radii (1.32 Å for H, and at least 2.4 Å for metals) and no surface tensions. The values in a vacuum are on the same structures. There most ions with two or more negative charges don't bind their last electrons, which only the basis holds in. CCSD(T) is a composite estimate of its basis limit in a vacuum, with ωB97M-V's solvation energy added: Hartree–Fock in quadruple zeta, MP2's correlation extrapolated from triple and quadruple zeta (both by PySCF), and Psi4's DLPNO-CCSD(T) less its local MP2 in triple zeta, with its normal cut-offs, but for a tight one on pairs and looser ones on triples. The bases are jun-cc-pV(n+d)Z for H, B to F and Al to Cl, cc-pwCVnZ for the d block, and aug-cc-pwCVnZ less its highest diffuse shell for the heavier p block, with core potentials from Cu on. The d block's outer cores and the heavier p block's d shells are correlated, and other cores are frozen. On 14 small reactions of ours, the local approximation was 0.014 eV (0.6% of their mean size) from canonical CCSD(T) on average, and at most 0.04 eV (3%), and bound every complex a little too weakly.", "water": "With outer waters, a water molecule's chemical potential is the step from (H₂O)₁₂ to (H₂O)₁₃, by the means of about 16 searches of each. Without them, it's that of one molecule in the continuum, at 55.34 mol/L.", "properties": "Charges, spins and Wiberg's bond orders are of ωB97M-V's orbitals in SMD, in intrinsic atomic orbitals that are built on the free atoms' Hartree–Fock orbitals. The frontier levels are that calculation's too, where the lowest empty one is often a diffuse state, and the dipole is about the centre of mass.", "tests": "Of 464 species that were searched again with twice the starts, 13 came out over 14 kJ/mol lower with outer waters, which is 2.5 powers of ten in a constant, and 13 as much higher. The largest fall was 25 kJ/mol. Of 925 searches of outer waters on ions that had several, 1 ended over 25 kJ/mol above their middle one, or the lower of two. Such a stray is left out, but wouldn't be noticed in a complex with a ligand, which nearly always has only one. In 189 reactions with no outer waters, ωB97M-V/def2-QZVPPD was 2.9 kJ/mol from the main method on average (4.2% of their free energies' mean size). In 189 reactions with no outer waters, ωB97M-V by Psi4 was 0.9 kJ/mol from the main method on average (1.3% of their free energies' mean size).", "runs": "The runs below include those on rival forms, whose warnings needn't apply to the forms that are used."}, "doubts": ["Some of these results are doubtful; see the notes after them."], "results": [{"model": "with 12 outer waters", "equation": "[Sn(C₂H₉N₂)(OH)(H₂O)₂]²⁺ + C₂H₈N₂ ⇌ [Sn(C₂H₈N₂)(C₂H₉N₂)(OH)]²⁺ + 2 H₂O", "known_error": "Against 553 binding constants that were measured, or follow from measured constants, ωB97M-V's values with 12 outer waters were 2.5 powers of ten off on average (50% of their mean size), with a mean error of +1.8. The other methods' average misses were: PBE0-D3(BJ) 3.3, r²SCAN-D4 2.9, CCSD(T) 2.5 (on 131). Between like-charged cases that differ only in the ion or the ligand, the 2741 changes were off by 67% of their measured mean size, and 92% of the 1754 of a power of ten or more had the right sign. Within one oxidation state, the 2708 changes were off by 67% of their measured mean size, and 92% of the 1736 of a power of ten or more had the right sign. The check of ωB97M-V, whose marks were 2 powers of ten, 50% and 85%, was missed. For the 172 with a ligand that we class, like this one, as binding by two donors, the mean error was +2.3, with a standard deviation of 1.8. For the 78 with this case's charges, the mean error was +2.4, with a standard deviation of 1.8. For the 15 with this ion, the mean error was +0.1, with a standard deviation of 3.9. For the 21 with this ligand, the mean error was +2.8, with a standard deviation of 1.6.", "scatter": "Independent searches of one solute's outer waters scatter by about 6 kJ/mol, which here is a standard deviation of about 1.5 in the value.", "log₁₀ K of binding": {"ωB97M-V": 6.2, "PBE0-D3(BJ)": 7.3, "r²SCAN-D4": 5.7}, "agreement": "The 3 methods agree in sign, and span 1.6, or 26% of ωB97M-V's value. They share the structures and the model of the water, whose errors aren't in that spread."}, {"model": "with no outer waters", "equation": "[Sn(C₂H₉N₂)(OH)(H₂O)₃]²⁺ + C₂H₈N₂ ⇌ [Sn(C₂H₈N₂)(C₂H₉N₂)(OH)]²⁺ + 3 H₂O", "known_error": "Against 553 binding constants that were measured, or follow from measured constants, ωB97M-V's values with no outer waters were 9.3 powers of ten off on average (185% of their mean size), with a mean error of +9.3. The other methods' average misses were: PBE0-D3(BJ) 10.0, r²SCAN-D4 10.1, LC-ωPBE-D3(BJ) 10.4, CCSD(T) 9.1 (on 188). Between like-charged cases that differ only in the ion or the ligand, the 2741 changes were off by 121% of their measured mean size, and 93% of the 1754 of a power of ten or more had the right sign. Within one oxidation state, the 2708 changes were off by 120% of their measured mean size, and 93% of the 1736 of a power of ten or more had the right sign. The check of ωB97M-V, whose marks were 2 powers of ten, 50% and 85%, was missed. For the 172 with a ligand that we class, like this one, as binding by two donors, the mean error was +9.8, with a standard deviation of 4.6. For the 78 with this case's charges, the mean error was +4.3, with a standard deviation of 3.5. For the 15 with this ion, the mean error was +10.8, with a standard deviation of 7.8. For the 21 with this ligand, the mean error was +5.5, with a standard deviation of 1.2.", "log₁₀ K of binding": {"ωB97M-V": 10.9, "PBE0-D3(BJ)": 12.0, "r²SCAN-D4": 11.2, "LC-ωPBE-D3(BJ)": 13.5, "CCSD(T)": 12.6}, "agreement": "The 5 methods agree in sign, and span 2.6, or 24% of ωB97M-V's value. They share the structures and the model of the water, whose errors aren't in that spread.", "in_another_continuum": {"ωB97M-V in C-PCM": 12.5}}], "free_energy's_parts_kJ_per_mol": {"ωB97M-V energy in a vacuum": -37.2, "ωB97M-V SMD solvation": -2.8, "B3LYP-D4 nuclear motion, with spin and symmetry": -22.1, "total with no outer waters": -62.0, "ωB97M-V change to the model with outer waters": 26.4, "total with 12 outer waters": -35.6}, "species": [{"species": "[Sn(C₂H₉N₂)(OH)(H₂O)₃]²⁺", "spin": "singlet", "coordination_number": 5, "shape": "irregular, and nearest to square pyramidal", "opposite_each_other": ["H₂O and H₂O"], "bonds_to_the_centre": [{"donor": "amine N of C₂H₉N₂", "B3LYP-D4_lengths_Å": [2.408], "ωB97M-V_bond_orders": [0.4]}, {"donor": "OH", "B3LYP-D4_lengths_Å": [2.101], "ωB97M-V_bond_orders": [0.6]}, {"donor": "H₂O", "B3LYP-D4_lengths_Å": [2.548, 2.608, 2.855], "ωB97M-V_bond_orders": [0.22, 0.19, 0.12]}], "ωB97M-V_charges_e": {"Sn": 1.1, "C₂H₉N₂": 1.12, "H₂O, on average": 0.1, "OH": -0.53}, "the_ligands'_movable_protons_are_on": {"amine N": 1}, "most_positive_proton": {"on": "O", "ωB97M-V_charge_e": 0.427, "B3LYP-D4_bond_length_Å": 0.972}, "ωB97M-V_levels_eV": {"highest filled": -9.332, "lowest empty": 0.607}, "ωB97M-V_dipole_D": 9.2, "ωB97M-V_SMD_solvation_energy_kJ_per_mol": -819.9, "CCSD_T1_diagnostic": 0.0117, "B3LYP-D4_zero_point_energy_kJ_per_mol": 554.6, "symmetry_number": 1, "searched": {"relaxations by the learned potential": 176, "constitutions ranked by DFT": 16, "forms that DFT began to relax": 9}, "other_forms": [{"form": "[Sn(C₂H₈N₂)(H₂O)₂]²⁺", "spin": "singlet", "shape": "seesaw", "donors": {"amine N of C₂H₈N₂": 2, "H₂O": 2}, "free_energy_above_it_with_no_outer_waters_kJ_per_mol": {"ωB97M-V": -21.9, "PBE0-D3(BJ)": -20.3, "r²SCAN-D4": -12.8, "LC-ωPBE-D3(BJ)": -26.1}}, {"form": "[Sn(C₂H₉N₂)(OH)(H₂O)₂]²⁺", "spin": "singlet", "shape": "seesaw", "donors": {"amine N of C₂H₉N₂": 1, "H₂O": 2, "OH": 1}, "the_ligands'_movable_protons_are_on": {"amine N": 1}, "free_energy_above_it_with_no_outer_waters_kJ_per_mol": {"ωB97M-V": -8.1, "PBE0-D3(BJ)": -8.8, "r²SCAN-D4": -6.8, "LC-ωPBE-D3(BJ)": -10.9}}], "forms_compared_with_outer_waters": {"about": "Each is from its own search, and as DFT left it. Their free energies are by ωB97M-V and B3LYP-D4's vibrations, since the learned potential's were in doubt here.", "forms": [{"form": "[Sn(C₂H₉N₂)(OH)(H₂O)₂]²⁺", "spin": "singlet", "shape": "seesaw", "donors": {"amine N of C₂H₉N₂": 1, "H₂O": 2, "OH": 1}, "the_ligands'_movable_protons_are_on": {"amine N": 1}, "free_energy_kJ_per_mol": 0}, {"form": "[Sn(C₂H₈N₂)(H₂O)₂]²⁺", "spin": "singlet", "shape": "seesaw", "donors": {"amine N of C₂H₈N₂": 2, "H₂O": 2}, "free_energy_kJ_per_mol": 14}]}, "its_clusters_with_outer_waters": [{"its_form_in_this_cluster": {"form": "[Sn(C₂H₉N₂)(OH)(H₂O)₂]²⁺", "spin": "singlet", "shape": "seesaw", "donors": {"amine N of C₂H₉N₂": 1, "H₂O": 2, "OH": 1}, "the_ligands'_movable_protons_are_on": {"amine N": 1}}, "hydrogen_bonds_given_to_the_outer_waters": 7, "hydrogen_bonds_taken_from_them": 2, "ωB97M-V_charge_on_them_e": 0.3, "B3LYP-D4_bonds_to_the_centre_Å": {"amine N of C₂H₉N₂": [2.355], "OH": [2.114], "H₂O": [2.481, 2.597]}, "ωB97M-V_chemical_potential_less_that_with_no_outer_waters_kJ_per_mol": -14.9}]}, {"species": "C₂H₈N₂", "spin": "singlet", "most_positive_proton": {"on": "N", "ωB97M-V_charge_e": 0.289, "B3LYP-D4_bond_length_Å": 1.022}, "ωB97M-V_most_negative_donor's_charge_e": -0.72, "ωB97M-V_levels_eV": {"highest filled": -8.885, "lowest empty": 1.43}, "ωB97M-V_dipole_D": 0.48, "ωB97M-V_SMD_solvation_energy_kJ_per_mol": -39.3, "CCSD_T1_diagnostic": 0.0093, "B3LYP-D4_zero_point_energy_kJ_per_mol": 288.7, "symmetry_number": 2, "searched": {"relaxations by the learned potential": 132, "constitutions ranked by DFT": 1, "forms that DFT began to relax": 5}, "its_clusters_with_outer_waters": [{"hydrogen_bonds_given_to_the_outer_waters": 0, "hydrogen_bonds_taken_from_them": 2, "ωB97M-V_charge_on_them_e": -0.24, "ωB97M-V_chemical_potential_less_that_with_no_outer_waters_kJ_per_mol": 13.5}, {"hydrogen_bonds_given_to_the_outer_waters": 1, "hydrogen_bonds_taken_from_them": 2, "ωB97M-V_charge_on_them_e": -0.2, "ωB97M-V_chemical_potential_less_that_with_no_outer_waters_kJ_per_mol": 15.6}, {"hydrogen_bonds_given_to_the_outer_waters": 1, "hydrogen_bonds_taken_from_them": 2, "ωB97M-V_charge_on_them_e": -0.24, "ωB97M-V_chemical_potential_less_that_with_no_outer_waters_kJ_per_mol": 13.2}]}, {"species": "[Sn(C₂H₈N₂)(C₂H₉N₂)(OH)]²⁺", "spin": "singlet", "coordination_number": 4, "shape": "distorted seesaw", "bonds_to_the_centre": [{"donor": "amine N of C₂H₈N₂", "B3LYP-D4_lengths_Å": [2.352, 2.497], "ωB97M-V_bond_orders": [0.43, 0.33]}, {"donor": "amine N of C₂H₉N₂", "B3LYP-D4_lengths_Å": [2.556], "ωB97M-V_bond_orders": [0.3]}, {"donor": "OH", "B3LYP-D4_lengths_Å": [2.128], "ωB97M-V_bond_orders": [0.56]}], "ωB97M-V_charges_e": {"Sn": 0.99, "C₂H₈N₂": 0.48, "C₂H₉N₂": 1.07, "OH": -0.54}, "the_ligands'_movable_protons_are_on": {"amine N": 1}, "most_positive_proton": {"on": "O", "ωB97M-V_charge_e": 0.385, "B3LYP-D4_bond_length_Å": 0.969}, "ωB97M-V_levels_eV": {"highest filled": -8.745, "lowest empty": 0.726}, "ωB97M-V_dipole_D": 7.78, "ωB97M-V_SMD_solvation_energy_kJ_per_mol": -769.5, "CCSD_T1_diagnostic": 0.0115, "B3LYP-D4_zero_point_energy_kJ_per_mol": 668.1, "symmetry_number": 0.5, "searched": {"relaxations by the learned potential": 264, "constitutions ranked by DFT": 21, "forms that DFT began to relax": 9}, "other_forms": [{"form": "[Sn(C₂H₈N₂)₂]²⁺", "spin": "singlet", "shape": "seesaw", "donors": {"amine N of C₂H₈N₂": 4}, "free_energy_above_it_with_no_outer_waters_kJ_per_mol": {"ωB97M-V": -18.9, "PBE0-D3(BJ)": -18.3, "r²SCAN-D4": -11.3, "LC-ωPBE-D3(BJ)": -20.7}}], "B3LYP-D4_harmonic_wavenumbers_cm⁻¹": "52 71 76 101 116 149 173 180 202 215 249 292 304 310 334 377 413 433 470 480 540 556 635 819 846 854 875 886 953 974 999 1004 1035 1044 1082 1088 1097 1122 1140 1184 1241 1274 1300 1330 1334 1348 1385 1395 1423 1434 1450 1454 1461 1471 1526 1583 1585 1590 1607 1649 2573 3040 3052 3062 3092 3108 3123 3123 3156 3448 3460 3472 3478 3510 3534 3544 3554 3796", "B3LYP-D4_atoms_Å": "Sn 0.000 0.000 0.000; N 0.771 1.574 -1.779; C 1.038 0.834 -3.024; C -0.039 -0.222 -3.225; N -0.068 -1.134 -2.060; H 1.595 2.096 -1.474; H 0.025 2.261 -1.921; H 1.072 1.499 -3.902; H 2.022 0.350 -2.931; H -1.028 0.256 -3.305; H 0.145 -0.781 -4.155; H -0.896 -1.736 -2.099; H 0.744 -1.760 -2.086; N 2.472 -1.948 2.310; C 1.103 -2.024 2.897; C 0.163 -2.886 2.067; N 0.072 -2.470 0.653; H 2.857 -2.879 2.107; H 2.446 -1.360 1.407; H 0.738 -0.990 2.976; H 1.182 -2.441 3.909; H 0.469 -3.944 2.142; H -0.835 -2.801 2.520; H -0.763 -2.893 0.240; H 0.860 -2.855 0.123; O 2.077 -0.437 0.152; H 2.631 0.356 0.088; H 3.122 -1.488 2.958", "forms_compared_with_outer_waters": {"about": "Each is from its own search, and as DFT left it. Their free energies are by ωB97M-V and B3LYP-D4's vibrations, since the learned potential's were in doubt here.", "forms": [{"form": "[Sn(C₂H₈N₂)(C₂H₉N₂)(OH)]²⁺", "spin": "singlet", "shape": "seesaw", "donors": {"amine N of C₂H₈N₂": 2, "amine N of C₂H₉N₂": 1, "OH": 1}, "the_ligands'_movable_protons_are_on": {"amine N": 1}, "free_energy_kJ_per_mol": 0}, {"form": "[Sn(C₂H₈N₂)₂]²⁺", "spin": "singlet", "shape": "seesaw", "donors": {"amine N of C₂H₈N₂": 4}, "free_energy_kJ_per_mol": 3}]}, "its_clusters_with_outer_waters": [{"hydrogen_bonds_given_to_the_outer_waters": 5, "hydrogen_bonds_taken_from_them": 1, "ωB97M-V_charge_on_them_e": 0.12, "B3LYP-D4_bonds_to_the_centre_Å": {"amine N of C₂H₈N₂": [2.326, 2.508], "amine N of C₂H₉N₂": [2.53], "OH": [2.122]}, "ωB97M-V_chemical_potential_less_that_with_no_outer_waters_kJ_per_mol": -1.4}], "the_first_cluster's_B3LYP-D4_atoms_Å": "Sn 0.000 0.000 0.000; N 0.943 1.763 -1.513; C 1.507 1.153 -2.730; C 0.704 -0.084 -3.108; N 0.689 -1.026 -1.971; H 1.653 2.307 -1.016; H 0.174 2.397 -1.745; H 1.525 1.858 -3.576; H 2.545 0.862 -2.516; H -0.337 0.188 -3.343; H 1.140 -0.558 -4.002; H 0.129 -1.863 -2.189; H 1.639 -1.372 -1.806; N 1.948 -1.576 3.028; C 0.478 -1.749 3.193; C -0.103 -2.729 2.183; N 0.212 -2.397 0.781; H 2.438 -2.501 2.947; H 2.135 -0.992 2.164; H 0.019 -0.754 3.102; H 0.286 -2.123 4.207; H 0.242 -3.747 2.423; H -1.194 -2.715 2.306; H -0.401 -2.944 0.173; H 1.161 -2.697 0.548; O 1.982 -0.098 0.752; H 2.493 0.729 0.622; H 2.348 -1.078 3.830; O -0.316 -3.752 -2.422; H -1.028 -4.037 -1.789; H -0.533 -4.165 -3.271; O 3.601 2.116 0.010; H 4.172 1.529 -0.546; H 4.199 2.513 0.660; O 3.193 -4.074 2.712; H 2.682 -4.664 2.096; H 3.378 -4.602 3.522; O 3.523 -1.836 -0.573; H 2.949 -1.229 -0.025; H 4.147 -2.257 0.068; O 2.253 -4.201 -1.407; H 2.643 -3.335 -1.149; H 1.364 -4.005 -1.780; O -3.379 -2.193 0.510; H -3.347 -2.243 1.478; H -2.873 -1.391 0.297; O 1.899 -5.618 0.909; H 0.935 -5.722 1.056; H 1.989 -5.116 0.060; O 5.213 -3.083 1.202; H 5.726 -2.459 1.737; H 4.541 -3.467 1.822; O 4.946 0.298 -1.567; H 4.494 -0.528 -1.257; H 5.884 0.167 -1.362; O -2.189 -4.455 -0.614; H -1.772 -4.968 0.113; H -2.601 -3.668 -0.189; O 3.682 -5.538 5.016; H 4.436 -6.142 4.929; H 3.907 -4.979 5.777; O -0.879 -5.968 1.351; H -1.100 -5.676 2.250; H -1.137 -6.903 1.324"}], "notes_on_the_results": {"doubts": ["C₂H₈N₂: In a cluster with outer waters: It has an imaginary wavenumber of 102i cm⁻¹, which was counted as real, so it may not be a minimum."]}, "run_times": ["a search by a learned potential (OrbMol-v2, with a cheap continuum), with single points and forces by B3LYP-D4 in C-PCM water in PySCF (25 atoms): 510 s on 8 vCPUs (AMD EPYC).", "relaxation of the likeliest forms by B3LYP-D4 in C-PCM water, in PySCF, 2 runs (25 to 31 atoms): 755 to 1,044 s each on 8 vCPUs (Intel Xeon).", "a search by a learned potential (OrbMol-v2, with a cheap continuum), with single points by B3LYP-D4 in C-PCM water in PySCF, 2 runs (3 to 12 atoms): 18 to 60 s each on 8 vCPUs (AMD EPYC).", "relaxation of the likeliest forms by B3LYP-D4 in C-PCM water, in PySCF, 2 runs (3 to 12 atoms): 17 to 76 s each on 4 vCPUs (AMD EPYC).", "vibrations by B3LYP-D4 in C-PCM water, in PySCF, 2 runs (3 to 12 atoms): 5 to 132 s each on 4 vCPUs (AMD EPYC).", "def2-TZVPD single points in PySCF, in four functionals in SMD water, and in ωB97M-V also in C-PCM and a vacuum, 13 runs (3 to 31 atoms): 11 to 1,568 s each on 4 vCPUs (AMD EPYC, Intel Xeon).", "vibrations by B3LYP-D4 in C-PCM water, in PySCF, 5 runs (19 to 28 atoms): 244 to 735 s each on 16 vCPUs (AMD EPYC, Intel Xeon).", "a search of outer waters by a learned potential (OrbMol-v2, with a cheap continuum), 7 runs (48 to 64 atoms): 456 to 1,489 s each on 32 vCPUs (AMD EPYC, Intel Xeon).", "relaxation with outer waters by B3LYP-D4 in C-PCM water, in PySCF, 7 runs (48 to 64 atoms): 734 to 2,366 s each on 16 vCPUs (AMD EPYC, Intel Xeon).", "def2-TZVPD single points in PySCF, in three functionals in SMD water, 4 runs (48 to 55 atoms): 549 to 1,156 s each on 16 vCPUs (AMD EPYC).", "def2-TZVPD single points in PySCF, in three functionals in SMD water, 3 runs (61 to 64 atoms): 1,122 to 1,307 s each on 32 vCPUs (AMD EPYC, Intel Xeon).", "vibrations with outer waters by B3LYP-D4 in C-PCM water, in PySCF, 14 runs (48 to 64 atoms): 1,394 to 4,274 s each on 32 vCPUs (AMD EPYC, Intel Xeon).", "a search by a learned potential (OrbMol-v2, with a cheap continuum), with single points and forces by B3LYP-D4 in C-PCM water in PySCF (34 atoms): 825 s on 16 vCPUs (AMD EPYC).", "a search for forms with more bound waters by a learned potential (OrbMol-v2, with a cheap continuum), with single points by B3LYP-D4 in C-PCM water in PySCF (31 atoms): 93 s on 8 vCPUs (AMD EPYC)."]}